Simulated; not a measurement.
{"step": "SiHF* → SiH* + F*", "face": "tetragonal WSi₂(112)", "about": "Part of a network of reactions for the thermal atomic layer deposition of WSi2 on itself. The slab was cut from the crystal at rev-vdW-DF2's lattice (a = 3.226, c = 7.858 Å), and is 8.4 Å thick, with its lowest 57% of atoms held and Si outermost. In rev-vdW-DF2 it had the lowest surface energy of 19 endings of 9 low-index faces that aren't polar, each in its smallest cell, at chemical potentials midway between those of the film's equilibria with its two neighbouring solids. In rev-vdW-DF2's tests of this slab with Cl, CO and an adatom, a finer k-mesh than the energies' moved an energy of adsorption by up to 0.005 eV (0.3%), a wider cell (where the site was the same) by 0.04 eV (2.4%), and more held layers by 0.09 eV (5.5%), where the percentages are of those energies' mean size. Its outer atoms shift off their symmetric places, in patterns that lie within 0.02 eV a cell of one another. The film is taken to be this form of the crystal, though it may grow in another, or be amorphous.", "method": "Plane-wave PAW DFT in our DFT code. rev-vdW-DF2 made the structures and vibrations, from starts that learned potentials proposed, and r²SCAN+rVV10, optB88-vdW and RPBE are single points on those structures. optB88-vdW is close kin to rev-vdW-DF2, so their agreement shows little, and RPBE has no dispersion, so it binds large fragments too weakly. A star marks what is adsorbed. Each fragment is alone in its cell on a clean face, where a film that grows is crowded and rough. Energies are electronic, with no zero-point energy unless they say so. The slab is W24Si60, with its lowest 48 atoms held, in a cell of 1.24 nm² by 25 Å, with a dipole correction. Its k-mesh is 2×2 shifted for structures and 3×3 for energies, which are extrapolated from a Gaussian smearing of 0.2 eV. Each energy had a search for lower electronic states. rev-vdW-DF2's also tested for a magnet, and the other methods have spin only where it found one. Wavenumbers are with the slab held still, so by the reduced mass the stretch of a bond to one of its atoms is too low, by up to about half where that atom is much the lighter. Reactants and products are each at their lowest found, and apart, from runs that aren't among those timed here. Atoms count as bonded within 1.22 times the sum of their covalent radii plus 0.1 Å, and hollows of different stacking aren't told apart.", "search": "The learned potential PET-MAD began 18 scans and 40 guesses with the bonds half made, and refined the lowest, which it also tried at 24 other places. Another learned potential climbed from 32 copies of the lowest tops. DFT tried 2 of the lowest paths, and a lower one may exist. Moves between sites and conformers are taken to be faster than the step. One calculator jumped between all these structures, which is the likely cause of any warning on its trajectory's energy.", "known_errors": ["Against 15 barriers of small molecules on Ru, Rh, Ir and NiAl, derived from measurements (three are those of functionals that match molecular beams, one of them RPBE), the mean absolute error was 0.41 eV (46% of the mean size) in rev-vdW-DF2, 0.50 (55%) in r²SCAN+rVV10, 0.35 (39%) in optB88-vdW and 0.16 (18%) in RPBE. On average rev-vdW-DF2 put the 7 from the gas 0.56 eV (77%) too low, the 5 splittings on the surface 0.29 eV (31%) too low and the 3 recombinations 0.28 eV (22%) too high. In rev-vdW-DF2, 29 differences between them of over 0.2 eV (0.87 on average) were 58% off, and 86% had the right sign. So rev-vdW-DF2 missed our pass mark (0.2 eV and 25%, with differences under 50% off and 85% right in sign). RPBE met it. Trends between faces are barely tested. No measured case had a halogen, a precursor or a large ligand, or was on Mo or a silicide.", "A random 162 steps were searched again on PET-MAD alone, about three times as hard and from another seed. In rev-vdW-DF2 its top was over 0.1 eV lower (about 14% of a typical barrier) in 24, and that much higher in 11. Only 10 of the lower ones were converged saddles that lead to the products, and those were at most 0.5 eV lower.", "As a test of the program alone, VASP made r²SCAN+rVV10 single points on the same structures for 1099 steps of smaller fragments without spin. Its barriers differed from our DFT code's by a mean 0.004 eV (0.6% of their mean size), and by at most 0.03."], "outcome": "The top is a saddle that was converged on DFT's forces, with a negative curvature along its mode. DFT relaxations from its two sides gave the structures before and after it. Those could stop at 0.05 eV/Å, so either may be a shelf and no true minimum.", "top_above_the_reactants_eV": {"rev-vdW-DF2": 0.58, "r²SCAN+rVV10": 0.59, "optB88-vdW": 0.67, "RPBE": 0.67, "range": "0.09 eV, 14% of their mean size (0.09 eV without RPBE)"}, "reaction_energy_eV": {"rev-vdW-DF2": -0.34, "r²SCAN+rVV10": -0.42, "optB88-vdW": -0.32, "RPBE": -0.35, "range": "0.10 eV, 28% of their mean size (0.10 eV without RPBE)", "signs": "agree"}, "rates": {"about": "By transition-state theory, at kT/h over the highest in free energy of the top and the two sides, with no tunnelling, diffusion or count of equivalent paths. Where two fragments meet, a constant is per site, and is to be multiplied by both coverages. The adsorbate's atoms vibrate harmonically on a rigid slab, with imaginary modes and those under 50 cm⁻¹ raised to that, which understates the entropy of what is loosely bound.", "°C": [200, 300, 400], "forward": {"rev-vdW-DF2_zero_point_change_to_the_top_eV": -0.02, "rev-vdW-DF2_prefactor_over_the_top_at_300_°C_per_s": "1.8e+12", "log10_rate_constant_per_s": {"rev-vdW-DF2": [6.2, 7.3, 8.1], "r²SCAN+rVV10": [6.1, 7.2, 8.0], "optB88-vdW": [5.2, 6.5, 7.4], "RPBE": [5.3, 6.5, 7.4], "range": [1.0, 0.8, 0.7], "range_without_RPBE": [1.0, 0.8, 0.7]}}, "backward": {"rev-vdW-DF2_zero_point_change_to_the_top_eV": 0.0, "rev-vdW-DF2_prefactor_over_the_top_at_300_°C_per_s": "4.3e+12", "log10_rate_constant_per_s": {"rev-vdW-DF2": [2.8, 4.5, 5.7], "r²SCAN+rVV10": [1.8, 3.7, 5.0], "optB88-vdW": [2.0, 3.8, 5.2], "RPBE": [1.7, 3.6, 5.0], "range": [1.1, 0.9, 0.7], "range_without_RPBE": [1.0, 0.8, 0.7]}}}, "in_rev-vdW-DF2": {"apart": {"SiHF*": "Si to 1 Si and 1 W", "F*": "F to 1 Si", "SiH*": "Si to 2 Si and 1 W"}, "along_the_path": {"before": {"eV_against_the_top_on_the_structures_mesh": 0.0, "parting_F1–Si2_Å": 1.68, "bonded": "Si to 4 Si and 1 W"}, "top": {"eV_against_the_top_on_the_structures_mesh": 0.0, "parting_F1–Si2_Å": 1.72, "bonded": "Si to 4 Si and 1 W"}, "after": {"eV_against_the_top_on_the_structures_mesh": -0.88, "parting_F1–Si2_Å": 3.16, "bonded": "F to 1 Si; Si to 4 Si and 2 W"}}, "at_the_top": {"bonds_to_the_slab_Å": {"Si2–Si(s)": [2.54, 2.58, 2.58, 2.82], "Si2–W(s)": [2.66]}, "own_bonds_Å": {"F1–Si2": 1.72, "Si2–H3": 1.49}, "bader_charge_e": -0.23, "bader_charges_e": {"F1": -0.86, "Si2": 1.26, "H3": -0.62}, "work_function_eV": {"clean": 4.63, "with_it": 4.69}, "d_band_centre_of_the_bonded_atoms_when_clean_eV": -0.31, "largest_move_of_a_slab_atom_Å": 0.95, "wavenumbers_cm-1": "26i 128 169 221 287 525 600 790 2123", "structure_Å": "F1 0.00 0.00 1.78; Si2 1.27 -0.28 0.66; H3 2.34 -0.61 1.64; Si(s) 1.95 -0.78 -1.79; W(s) 1.15 1.65 -1.16; Si(s) 0.26 -2.33 -0.45; Si(s) 3.58 0.85 -0.50; Si(s) -0.96 0.65 -0.23"}}, "doubts": ["Some of these results are doubtful; see the notes after them."], "notes_on_the_results": {"doubts": ["SiHF* moves distant atoms of the slab by up to 0.45 Å, so its energy may include a change of the face itself.", "The top moves distant atoms of the slab by up to 0.47 Å, so its energy may include a change of the face itself."]}, "run_times": ["a search for a fragment's poses with the learned potential PET-MAD (87 atoms): 179 s on 16 vCPUs (AMD EPYC).", "a search for a step's saddles with the learned potential PET-MAD (87 atoms): 566 s on 16 vCPUs (AMD EPYC).", "rev-vdW-DF2 search for a saddle and its ends in our DFT code, with the learned potential PET-MAD choosing the steps (87 atoms): 418 s on 16 vCPUs (AMD EPYC).", "rev-vdW-DF2 relaxation of a slab in our DFT code (84 atoms): 26 s on 16 vCPUs (AMD EPYC).", "rev-vdW-DF2 single point on a slab in our DFT code, with a search for lower electronic states, 3 runs (84 to 87 atoms): 16 to 272 s each on 16 vCPUs (AMD EPYC).", "r²SCAN+rVV10 single point on a slab in our DFT code, with a search for lower electronic states, 2 runs (84 to 87 atoms): 82 to 153 s each on 16 vCPUs (AMD EPYC).", "optB88-vdW single point on a slab in our DFT code, with a search for lower electronic states, 2 runs (84 to 87 atoms): 29 to 56 s each on 16 vCPUs (AMD EPYC).", "RPBE single point on a slab in our DFT code, with a search for lower electronic states, 2 runs (84 to 87 atoms): 19 to 43 s each on 16 vCPUs (AMD EPYC).", "searches for saddles and their ends with a learned potential, and not DFT (87 atoms): 19 s on one shared H100.", "rev-vdW-DF2 force constants of an adsorbate by finite differences in our DFT code (87 atoms): 335 s on 16 vCPUs (AMD EPYC)."]}